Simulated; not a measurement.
{"material": "amorphous Ge₃₉Sb₂₈Se₃₃", "family": "infrared chalcogenide glasses", "design": {"base": "Sb", "second": "Ge", "second_percent": 39, "third": "Se", "third_percent": 33, "fourth": null, "fourth_percent": 0}, "nominal_atomic_percent": {"Ge": 39.0, "Sb": 28.0, "Se": 33.0}, "method": "One cell of this glass, which learned potentials quenched from the melt and DFT then relaxed. One cell's values scatter about the glass's. The melts were cooled under a load, which was chosen to bring six trial glasses near their measured densities. So fast a quench leaves more disorder than a real glass has, and the composition may really crystallise or unmix. VASP then calculated the cells in r²SCAN+rVV10 at one k-point, without spin. A cell counts as relaxed if no force is over 0.15 eV/Å. A learned potential proposes how the ions follow a strain or a field, and directions in which it slides are pinned. That can leave one cell's modulus a fifth too high. The moduli are Voigt's averages, an upper bound. Neighbours are counted within 0.4 Å of the sum of their covalent radii but not across four-membered rings, and their means are over the atoms. The mean bond length averages each kind of bond's median. The formation energy is from the elements' crystals and molecules, whose runs had their own cutoff and k-meshes, with no correction. The electrons' responses are plain r²SCAN's. The spectrum is of independent electrons on a finer mesh, with the empty bands raised by HSE06's shift. Tauc's line is fitted where α is 100,000 to 400,000 per cm. The index is at 1550 nm, from that spectrum alone. The index leaves out the defects' absorption, below the Tauc gap or under 0.25 eV in r²SCAN. A nearly gapless cell's index can be a fifth from the others'.", "check_against_measurements": {"summary": "Against measurements on chalcogenide films and glasses, this method's mean error, and its root-mean-square error in a change, were: density 3% low and 4% (32 cases, and 1 with no value); Young's modulus 14% low and 20% (32 cases); index 7% high and 11% (18 cases); dielectric constant κ 4% high and 24% (8 cases, and 2 with no value); Tauc gap 22% low and 29% (27 cases). Over amorphous materials of all sorts, they were 1% high and 2% for 50 bond lengths, and 1% high and 13% for 53 coordination numbers. Between like materials the Tauc gap did no better than predicting no change. There were too few cases to judge dielectric constant κ. No formation energy or thermal conductivity was compared.", "properties": {"density": {"bar": "met", "least_change_taken_as_resolved": "10%"}, "Young's modulus": {"bar": "missed, with an error in a change of 20%, against a bar of 13% and 44% for predicting no change", "least_change_taken_as_resolved": "22%"}, "refractive index": {"bar": "missed, with an error in a change of 11%, against a bar of 3.5% and 22% for predicting no change", "least_change_taken_as_resolved": "13%"}, "mean bond length": {"bar": "missed, with an error in a change of 2.7% among films, against a bar of 2% and 22% for predicting no change", "least_change_taken_as_resolved": "4%"}, "mean coordination number": {"bar": "missed, with an error in a change of 13% (15% among films), against a bar of 10% and 69% for predicting no change", "least_change_taken_as_resolved": "17%"}}, "failed": {"Tauc gap, between like materials": "an error in a change of 29%, against a bar of 9% and 24% for predicting no change"}}, "atoms_in_the_cell": {"Ge": 39, "Sb": 28, "Se": 33}, "density_g_per_cm3": 5.236, "youngs_modulus_gpa": 35.179, "mean_coordination": 3.14, "mean_bond_length_angstrom": 2.593, "formation_energy_ev_per_atom": -0.015, "refractive_index": 4.436, "tauc_gap_ev": 0.545, "bulk_modulus_gpa": 24.728, "shear_modulus_gpa": 13.928, "hse06_gap_between_levels_at_gamma_ev": 0.553, "failures": ["It gave no response to a field. Its gap in r²SCAN is under 0.25 eV, which is too narrow for a finite field."], "structure_from_the_learned_potential": {"cubic_cell_side_angstrom": 14.065, "positions_angstrom": {"Ge": [[11.488, 8.329, 3.584], [12.719, 10.276, 12.335], [13.754, 2.244, 7.747], [4.609, 2.652, 11.903], [11.14, 5.305, 7.077], [7.711, 10.712, 3.029], [9.516, 12.676, 12.203], [12.751, 11.738, 10.284], [5.486, 1.29, 1.158], [0.874, 8.601, 3.675], [11.81, 3.547, 8.693], [1.099, 6.485, 2.167], [10.382, 9.17, 12.422], [6.771, 3.022, 4.098], [9.691, 12.546, 6.374], [1.98, 8.901, 10.654], [9.835, 11.187, 8.462], [12.171, 0.226, 0.071], [9.607, 9.777, 4.44], [4.526, 6.025, 0.021], [7.418, 9.224, 1.028], [9.378, 1.956, 1.263], [4.262, 12.353, 11.861], [7.702, 0.225, 12.2], [13.497, 5.836, 6.364], [5.761, 7.041, 7.946], [2.073, 11.134, 11.822], [13.683, 2.38, 5.288], [4.711, 4.371, 4.565], [10.878, 0.497, 6.937], [11.031, 13.548, 10.497], [3.441, 0.556, 12.476], [6.741, 10.41, 6.783], [0.586, 10.85, 13.954], [2.107, 5.366, 7.515], [9.042, 9.456, 6.874], [3.303, 6.787, 11.192], [3.832, 8.67, 2.213], [9.23, 6.988, 7.171]], "Sb": [[5.116, 9.523, 8.704], [0.974, 0.833, 11.491], [12.837, 6.379, 0.69], [3.01, 0.554, 1.03], [5.923, 10.25, 13.061], [2.475, 4.25, 12.309], [7.073, 13.021, 6.458], [9.907, 1.622, 9.122], [9.945, 4.206, 4.929], [12.024, 2.406, 1.666], [6.251, 3.47, 13.845], [8.833, 2.576, 12.751], [3.944, 12.532, 4.192], [3.922, 1.368, 7.951], [1.662, 3.06, 0.882], [5.495, 10.05, 4.44], [2.962, 9.497, 6.721], [1.783, 2.712, 9.328], [12.313, 7.13, 9.606], [7.016, 0.103, 9.54], [8.767, 13.46, 2.182], [5.875, 2.798, 9.521], [6.664, 13.157, 0.249], [5.579, 6.817, 5.255], [0.413, 12.591, 5.138], [10.696, 12.14, 0.469], [1.138, 12.578, 9.805], [3.278, 4.852, 2.354]], "Se": [[13.881, 8.156, 11.628], [2.67, 12.64, 6.534], [6.137, 0.862, 3.458], [8.422, 6.532, 4.937], [13.078, 8.085, 5.452], [2.357, 7.643, 0.336], [13.128, 14.002, 7.641], [13.049, 9.458, 2.187], [5.992, 7.314, 1.745], [10.262, 7.137, 11.17], [12.178, 4.076, 13.755], [9.556, 8.302, 0.446], [3.208, 3.392, 6.176], [8.179, 3.841, 2.295], [10.935, 11.805, 4.458], [12.994, 4.697, 10.407], [4.686, 12.877, 9.51], [8.018, 2.827, 6.11], [0.302, 13.352, 14.029], [13.768, 4.507, 4.291], [12.134, 10.39, 8.44], [5.408, 7.552, 12.114], [11.106, 6.191, 2.634], [4.207, 10.734, 0.946], [0.823, 0.829, 3.951], [4.163, 5.655, 9.124], [11.808, 1.256, 11.979], [11.358, 1.68, 4.898], [1.807, 11.507, 3.136], [2.859, 6.993, 5.704], [7.754, 6.122, 8.823], [1.108, 8.845, 8.416], [8.653, 10.552, 11.45]]}}, "structure_relaxed_by_dft": {"cubic_cell_side_angstrom": 14.105, "positions_angstrom": {"Ge": [[11.572, 8.375, 3.617], [12.729, 10.326, 12.427], [13.815, 2.242, 7.875], [4.689, 2.657, 11.868], [11.088, 5.335, 7.181], [7.83, 10.767, 3.125], [9.519, 12.825, 12.311], [12.794, 11.809, 10.392], [5.403, 1.442, 1.236], [0.961, 8.64, 3.745], [11.887, 3.602, 8.815], [1.092, 6.552, 2.147], [10.37, 9.264, 12.477], [6.949, 2.981, 4.042], [9.732, 12.575, 6.504], [2.0, 8.858, 10.561], [9.813, 11.245, 8.608], [12.259, 0.246, 0.142], [9.67, 9.729, 4.537], [4.081, 5.995, 13.842], [7.484, 9.264, 1.156], [9.454, 1.93, 1.268], [4.257, 12.343, 11.851], [7.669, 0.317, 12.204], [13.463, 6.071, 6.668], [5.627, 6.948, 7.834], [2.125, 11.027, 11.891], [13.738, 2.388, 5.433], [4.927, 4.34, 4.38], [10.905, 0.52, 7.026], [11.082, 13.632, 10.609], [3.533, 0.543, 12.507], [6.742, 10.411, 6.776], [0.583, 10.843, 14.048], [1.96, 4.995, 6.912], [9.054, 9.492, 6.987], [3.206, 6.642, 10.88], [3.86, 8.713, 2.165], [9.16, 7.006, 7.297]], "Sb": [[5.071, 9.437, 8.652], [1.126, 0.806, 11.37], [12.861, 6.424, 0.678], [2.979, 0.481, 1.021], [6.048, 10.88, 13.508], [2.441, 4.214, 12.263], [7.077, 13.075, 6.43], [9.967, 1.699, 9.219], [9.994, 4.254, 4.978], [12.123, 2.46, 1.701], [6.246, 3.543, 13.867], [8.823, 2.646, 12.819], [3.917, 12.532, 4.154], [4.033, 1.345, 7.778], [1.644, 3.011, 0.938], [5.541, 10.076, 4.395], [2.929, 9.502, 6.676], [1.942, 2.65, 9.258], [12.366, 7.219, 9.672], [7.119, 14.073, 9.425], [8.854, 13.424, 2.418], [5.967, 2.676, 9.446], [6.845, 13.47, 0.382], [5.551, 6.835, 5.144], [0.385, 12.579, 5.31], [10.734, 12.216, 0.523], [1.187, 12.477, 9.843], [3.303, 4.828, 2.245]], "Se": [[13.89, 8.187, 11.647], [2.761, 12.531, 6.573], [6.167, 0.845, 3.486], [8.404, 6.57, 5.008], [13.132, 8.251, 5.524], [2.266, 7.732, 0.255], [13.153, 14.027, 7.757], [13.124, 9.508, 2.216], [5.939, 7.434, 1.482], [10.229, 7.291, 11.129], [12.254, 4.109, 13.806], [9.554, 8.303, 0.439], [3.433, 3.048, 5.732], [8.346, 3.877, 2.319], [10.949, 11.829, 4.557], [13.051, 4.803, 10.522], [4.835, 12.672, 9.546], [8.07, 2.867, 6.158], [0.325, 13.339, 13.947], [0.039, 4.608, 4.656], [12.119, 10.449, 8.543], [5.16, 7.348, 12.014], [11.22, 6.202, 2.707], [4.091, 10.946, 1.123], [0.741, 0.76, 4.064], [3.975, 5.496, 8.845], [11.86, 1.283, 12.114], [11.398, 1.733, 4.997], [1.685, 11.556, 3.213], [2.801, 6.925, 5.527], [7.608, 6.173, 8.894], [1.026, 9.049, 8.36], [8.611, 10.678, 11.612]]}}, "run_times": ["melt and quench on a learned NEP in LAMMPS, and an anneal on PET-MAD-S 1.6, 6 runs (100 atoms): 1,299 to 1,383 s each on 4 vCPUs (AMD EPYC).", "r²SCAN+rVV10 relaxation in VASP, 6 runs (100 atoms): 438 to 1,262 s each on 16 vCPUs (AMD EPYC).", "r²SCAN response to a field in VASP, with no result, 2 runs: 84 to 92 s each on 16 vCPUs (AMD EPYC).", "r²SCAN+rVV10 elastic constants in VASP, 6 runs (100 atoms): 588 to 1,357 s each on 16 vCPUs (AMD EPYC).", "HSE06 levels in VASP, 4 runs (100 atoms): 154 to 244 s each on 16 vCPUs (AMD EPYC).", "r²SCAN optical spectrum in VASP, 4 runs (100 atoms): 397 to 564 s each on 16 vCPUs (AMD EPYC).", "r²SCAN response to a field in VASP, 2 runs (100 atoms): 2,522 to 3,357 s each on 16 vCPUs (AMD EPYC).", "r²SCAN+rVV10 force constants in VASP, 2 runs (100 atoms): 683 to 711 s each on 16 vCPUs (AMD EPYC)."]}